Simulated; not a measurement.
{"formula": "BiSeBr", "space_group": "Pnma", "property": "band gap under pressure", "method": {"name": "r²SCAN+rVV10, from cells of slightly less and more volume with the shape and atoms relaxed, at 0 K", "program": "dft", "known_error": "In our tests of r²SCAN on nine mostly stiff crystals without moments, the gap's dE/d ln V was on average 1.0 eV from the measured one and its dE/dP 7 meV per GPa, though a soft crystal's error per GPa can be many times that."}, "notes": ["Its molecules, chains or layers are only weakly bound to one another, so the modulus, and any slope per GPa, is rough.", "The slopes leave out spin–orbit coupling, which can change them.", "The remaining notes are on the crystal's structure and ground state.", "Without spin–orbit coupling, the gap in r²SCAN+rVV10 of a compound of Pb, Bi or Po can be far wider than the real one, as it is in PbTe and Bi₂Te₃.", "With spin–orbit coupling a gap in r²SCAN+rVV10 is usually too narrow, so it needn't be nearer the real one than the gap without."], "caution": "Some of these results are doubtful; see the notes after them.", "structure": {"cell": {"a": 8.295, "b": 4.114, "c": 10.473}, "sites": [["Bi", "4c", 0.1305, 0.25, 0.1336], ["Se", "4c", 0.3191, 0.25, 0.4513], ["Br", "4c", 0.0204, 0.25, 0.6863]], "relaxed_in": "r²SCAN+rVV10", "starting_structure": "a calculated one from the Materials Project"}, "values": {"gap_slope_with_pressure_meV_per_GPa": -77.2, "gap_slope_with_log_volume_eV": 1.61, "least_direct_gap_slope_with_log_volume_eV": -0.14, "hydrostatic_bulk_modulus_GPa": 20.8}, "ground_state": {"method": "r²SCAN+rVV10", "program": "dft", "energy_above_hull_meV_per_atom": 0, "band_gap_eV": 1.87, "band_gap_with_spin_orbit_eV": 1.18, "magnetic_order": "none"}, "notes_on_the_results": {"notes": ["With 2% less and more volume (steps of 0.02 in ln V), and the shape and atoms relaxed, the pressure changes by +0.47 and −0.36 GPa, which is a bulk modulus of 20.8 GPa. Each 1% of volume changes a by 0.13%, b by 0.13% and c by 0.74%.", "The r²SCAN+rVV10 gap changes by −35 meV when squeezed and by +30 meV when stretched, so dE/d ln V is 1.61 eV and dE/dP is −77.2 meV per GPa.", "The least direct gap changes by +4 meV when squeezed and by −1 meV when stretched, so its dE/d ln V is −0.14 eV and its dE/dP is 6.8 meV per GPa. The two sides differ, so that slope is rough.", "A slope of under 1 eV in the volume is within the method's error, so even its sign is unsure."]}, "run_times": {"this_property": ["r²SCAN+rVV10 relaxation in a fixed cell, 8 runs (12 atoms, 120 k-points): from 10 s (1 step) to 37 s (6 steps) on 16 vCPUs (AMD EPYC), summing to 3.0 min.", "r²SCAN+rVV10 single point with band energies, 3 runs (12 atoms, 36 k-points, bands at 43 k-points): 8 to 9 s each on 16 vCPUs (AMD EPYC), summing to 26 s.", "Together these used 55 vCPU-minutes."]}}